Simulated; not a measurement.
{"formula": "InPSe3S", "space_group": "P1", "property": "effective masses", "method": {"name": "r²SCAN+rVV10 without spin–orbit coupling or phonons, as the bare bands' conductivity masses, averaged over each edge's carriers at 300 K", "program": "The DFT code and BoltzTraP2 26.3.1", "known_error": "In our tests against HSE06 with spin–orbit coupling, r²SCAN's mean masses were 8% off for the electrons of 12 semiconductors and 13% off for the holes of nine, which were mostly too light."}, "notes": ["A carrier's mass is the harmonic mean over directions.", "The distance to the next band is the least at one k-point, among the states within 0.1 eV of the edge.", "Coordinates of k are in the reciprocal axes of the conventional cell.", "The remaining notes are on the crystal's structure and ground state.", "The gap in r²SCAN+rVV10 is typically 20 to 30% too narrow, by our tests."], "structure": {"cell": {"a": 5.828, "b": 5.89, "c": 6.224, "alpha": 118.25, "beta": 117.39, "gamma": 89.58}, "sites": [["In", "1a", 0, 0, 0], ["P", "1a", 0.7572, 0.2538, 0.4947], ["Se", "1a", 0.1302, 0.1786, 0.7487], ["Se", "1a", 0.4392, 0.8795, 0.2517], ["Se", "1a", 0.622, 0.5721, 0.7438], ["S", "1a", 0.8335, 0.3656, 0.2634]], "relaxed_in": "r²SCAN+rVV10", "starting_structure": "a calculated one from the Open Quantum Materials Database"}, "values": {"electron_mass_mₑ": 0.91, "electron_masses_by_direction_mₑ": {"at 12° from the normal to the ab plane": 0.69, "at 19° from [1−10]": 1.0, "at 17° from [10−1]": 1.1}, "electron_density_of_states_mass_mₑ": 0.92, "effective_density_of_conduction_states_at_300_K_per_cm3": 2.2e+19, "conduction_bottom_at": "zone-boundary point k = (0, 0, 0.5)", "distance_to_the_next_conduction_band_eV": 0.68, "hole_mass_mₑ": 0.8, "hole_masses_by_direction_mₑ": {"at 20° from [011]": 0.57, "at 21° from a": 0.7, "at 6° from [1−11]": 1.7}, "hole_density_of_states_mass_mₑ": 0.81, "effective_density_of_valence_states_at_300_K_per_cm3": 1.8e+19, "valence_top_at": "zone-boundary point k = (0.5, 0.5, −0.5)", "distance_to_the_next_valence_band_eV": 0.51}, "ground_state": {"method": "r²SCAN+rVV10", "program": "dft", "energy_above_hull_meV_per_atom": 23, "magnetic_order": "none"}, "run_times": {"this_property": ["r²SCAN+rVV10 single point with band energies, 5 runs (6 atoms, 4×4×4 k-mesh): from 12 s (bands at 320 k-points) to 16 s (bands at 277 k-points) on 16 vCPUs (AMD EPYC), summing to 67 s.", "BoltzTraP2, band interpolation and Boltzmann transport (6 atoms, 3 bands, 675 irreducible k-points): 10 s on 4 vCPUs (Intel Xeon).", "Together these used 19 vCPU-minutes."]}}